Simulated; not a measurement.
{"formula": "LiF", "space_group": "Fm-3m", "property": "the elastic constants, and the bulk, shear and Young's moduli, in HSE06+D3", "method": {"name": "small strains in HSE06, starting from the crystal as relaxed in HSE06+D3", "program": "dft", "run_in": "HSE06+D3", "as_run": ["The DFT code strained the relaxed crystal in HSE06+D3. Its stresses are corrected for a coarse k-mesh by runs of r²SCAN+rVV10."], "in_general": "The crystal is relaxed in HSE06, with D3 dispersion if its ground state is in HSE06+D3 or has layers, chains or molecules, and strained slightly along each independent direction, in its magnetic order. Each cell's atoms are relaxed on a coarse k-mesh, and r²SCAN's change of stress on a fine one corrects for that, except in magnetic, correlated or nearly gapless insulators. The moduli are Hill's means at 0 K. The DFT code relaxes the crystal and each strained cell's atoms, and gives the stresses. Our own scripts combine them and fit the constants."}, "notes": ["The DFT code strained the relaxed crystal in HSE06+D3. Its stresses are corrected for a coarse k-mesh by runs of r²SCAN+rVV10."], "structure": {"cell": {"a": 3.937}, "sites": [["Li", "4a", 0, 0, 0], ["F", "4b", 0.5, 0.5, 0.5]], "relaxed_in": "HSE06+D3", "starting_structure": "a measured one from the Crystallography Open Database"}, "values": {"bulk_modulus_in_HSE06+D3_in_GPa": 84, "shear_modulus_in_HSE06+D3_in_GPa": 63, "Young's_modulus_in_HSE06+D3_in_GPa": 151}, "notes_on_the_results": {"notes": ["Elastic constants in GPa (atoms relaxed under strains of about 1%): C₁₁ = 153, C₁₂ = 48.8, C₄₄ = 71.1.", "A polycrystal, by Hill's mean: bulk modulus 83.6 GPa, shear modulus 62.9 GPa, Young's modulus 151 GPa, Poisson's ratio 0.20.", "Held at the hybrid's lattice and not its own, and with its atoms relaxed, r²SCAN+rVV10 gives a bulk modulus of 90.2 GPa and a shear modulus of 65.6 GPa."]}, "run_times": {"this_calculation": ["r²SCAN+rVV10 relaxation in a fixed cell for the elastic constants, 3 runs (2 atoms, 11×11×11 k-mesh, 1 step): 4 to 6 s each on 4 vCPUs (Intel Xeon), summing to 15 s.", "HSE06+D3 relaxation in a fixed cell for the elastic constants, 2 runs (2 atoms, 6×6×6 k-mesh, 1 step): 2 to 11 s each on 16 vCPUs (Intel Xeon).", "r²SCAN+rVV10 single point for the elastic constants, 4 runs (2 atoms): from 2 s to 4 s (both of those: 11×11×11 k-mesh) on 4 vCPUs (Intel Xeon), summing to 12 s.", "Together these used 5.3 vCPU-minutes."]}}